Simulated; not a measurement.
{"material": "P4₂/mnm TiO₂(100) on I4₁/amd Mo₂N(001)", "what": "A dielectric film's permittivity, and the inverse capacitance of its ideal interface, calculated in r²SCAN+rVV10", "check_against_measurements": "The interface capacitance from this method failed its check against measurements, so it is only an ideal, abrupt interface's and shouldn't be taken for a real device's. On six measured capacitors it did worse than guessing, being about 60 m²/F too low for two of amorphous Al₂O₃, for which sapphire stood in, and from 7 too low to 9 too high for the others. The permittivities were far better than guessing, but also missed the bars that were set beforehand: the static one through a few crystals with soft modes, and the electronic one narrowly.", "cell": {"method": "Both lattices are from r²SCAN+rVV10 in VASP, and the electrode is strained to fit the film. This is the pair's smallest fit, whose faces needn't be those that would grow. The learned potential PET-MAD, with D3's dispersion, relaxed 32 placings and chose the endings and how the two lie. r²SCAN+rVV10 in our DFT code then relaxed the stack to 0.01 eV/Å, within any symmetry that it nearly had, and with the electrode's last 3 Å held where that potential left it. The DFT runs have no spin. It wasn't searched for unstable modes, and nothing tests whether the two would react.", "film": {"bulk_lattice_lengths_A": [4.587, 4.587, 2.957], "atoms": 120, "thickness_between_outer_atoms_A": 22.6, "plane_at_the_interface_before_relaxing": "4 O"}, "electrode": {"bulk_lattice_lengths_A": [4.255, 4.255, 7.913], "atoms": 54, "thickness_between_outer_atoms_A": 10.5, "plane_at_the_interface_before_relaxing": "6 Mo and 3 N", "strain_in_the_plane": "+1.6% and −1.7%"}, "shortest_distance_across": "2.02 Å, from the electrode's Mo to the film's O"}, "with_frozen_ions": {"method": "r²SCAN+rVV10, with electrons and then holes drawn in by a charged sheet over the film. The ions are frozen.", "program": "our DFT code", "no_value": "The gate changed the filling of the film's own levels by more than our limit, which is 2% of the added carriers, with both electrons and holes. That says nothing of a real stack's leakage, since this functional's gaps are too narrow and the levels may belong to the film's cut faces."}, "bulk_crystal": {"method": "The dielectric response of the film's bulk crystal in r²SCAN+rVV10, along the film's normal, at 0 K and in a fixed cell", "program": "our DFT code", "known_error": "Against measurements, the electronic value was 5% too high on average (41 crystals). The static one was a median of 5% off (43), but up to 60% too high where a mode is soft, and over three times too high in rutile.", "warnings": ["Some of these results are doubtful; see the notes after them."], "pressure_at_this_lattice_GPa": -1.0, "static_permittivity": 311.0, "electronic_permittivity": 6.61, "notes_on_the_results": {"warnings": ["The static dielectric tensor may be off by 0.2% because a polar mode is soft. Rerun with .accuracy('high') and without any SCF tolerance, then compare the two tensors."]}}, "structure": {"about": "As relaxed above. The first 120 atoms are the film's.", "cell_in_the_plane_A": [[-5.915, 0.0], [-2.957, -9.175]], "symbols": "O Ti O O Ti O O Ti O O Ti O O Ti O O Ti O O Ti O O Ti O O Ti O O Ti O O Ti O O Ti O O Ti O O Ti O O Ti O O Ti O O Ti O O Ti O O Ti O O Ti O O Ti O O Ti O O Ti O O Ti O O Ti O O Ti O O Ti O O Ti O O Ti O O Ti O O Ti O O Ti O O Ti O O Ti O O Ti O O Ti O O Ti O O Ti O O Ti O O Ti O Mo N Mo Mo N Mo Mo N Mo Mo N Mo Mo N Mo Mo N Mo Mo N Mo Mo N Mo Mo N Mo Mo N Mo Mo N Mo Mo N Mo Mo N Mo Mo N Mo Mo N Mo Mo N Mo Mo N Mo Mo N Mo", "positions_A": "-5.99 -3.11 40.69; -4.51 -2.61 39.72; -5.99 -1.42 38.93; -4.51 -3.81 38.34; -5.99 -4.86 37.48; -4.51 -1.09 36.58; -5.99 -3.37 36.05; -4.51 -2.55 35.15; -5.99 -1.57 34.27; -4.51 -3.88 33.75; -5.98 -4.83 32.88; -4.51 -1.10 31.97; -5.99 -3.40 31.46; -4.51 -2.50 30.60; -5.99 -1.59 29.68; -4.51 -3.88 29.17; -5.99 -4.80 28.33; -4.51 -1.12 27.37; -5.99 -3.41 26.86; -4.51 -2.52 26.00; -5.99 -1.57 25.08; -4.51 -3.90 24.55; -5.99 -4.86 23.73; -4.52 -1.06 22.83; -5.99 -3.40 22.28; -4.51 -2.47 21.54; -5.99 -1.48 20.58; -4.45 -3.66 20.01; -5.99 -4.64 19.36; -4.49 -1.25 18.29; -3.03 -3.11 40.69; -1.55 -2.61 39.72; -3.03 -1.42 38.93; -1.55 -3.81 38.34; -3.03 -4.86 37.48; -1.55 -1.09 36.59; -3.03 -3.37 36.05; -1.55 -2.55 35.15; -3.03 -1.57 34.27; -1.55 -3.88 33.75; -3.03 -4.83 32.88; -1.55 -1.10 31.97; -3.03 -3.40 31.46; -1.55 -2.50 30.60; -3.03 -1.59 29.68; -1.55 -3.88 29.17; -3.03 -4.80 28.33; -1.55 -1.12 27.37; -3.03 -3.41 26.85; -1.55 -2.52 26.01; -3.03 -1.57 25.08; -1.54 -3.91 24.55; -3.03 -4.85 23.72; -1.54 -1.06 22.83; -3.03 -3.36 22.32; -1.55 -2.47 21.54; -3.03 -1.44 20.62; -1.60 -3.65 19.99; -3.03 -4.74 19.15; -1.58 -1.22 18.25; -5.99 -7.71 40.68; -4.51 -7.20 39.72; -5.99 -6.01 38.93; -4.51 -8.40 38.33; -3.03 -0.27 37.48; -4.51 -5.67 36.59; -5.99 -7.96 36.05; -4.51 -7.12 35.16; -5.99 -6.16 34.27; -4.51 -8.46 33.76; -3.03 -0.23 32.89; -4.51 -5.69 31.97; -5.99 -7.99 31.46; -4.51 -7.11 30.58; -5.99 -6.18 29.67; -4.51 -8.48 29.16; -3.03 -0.24 28.30; -4.51 -5.69 27.38; -5.99 -7.99 26.87; -4.51 -7.07 26.05; -5.99 -6.18 25.08; -4.51 -8.41 24.55; -3.03 -0.20 23.77; -4.50 -5.72 22.73; -5.99 -8.01 22.13; -4.50 -7.11 21.36; -5.98 -6.09 20.43; -4.51 -8.34 19.72; -3.03 -0.33 19.22; -4.61 -5.11 18.08; -3.03 -7.71 40.68; -7.46 -7.20 39.72; -3.03 -6.01 38.93; -7.46 -8.40 38.33; -5.99 -0.27 37.48; -7.46 -5.67 36.59; -3.03 -7.96 36.05; -7.46 -7.12 35.16; -3.03 -6.16 34.27; -7.46 -8.46 33.76; -0.07 -0.23 32.89; -7.46 -5.69 31.97; -3.03 -7.98 31.46; -7.46 -7.11 30.58; -3.03 -6.18 29.67; -7.47 -8.48 29.16; -0.07 -0.24 28.30; -7.46 -5.69 27.38; -3.03 -7.99 26.86; -7.47 -7.07 26.05; -3.03 -6.17 25.09; -7.46 -8.41 24.55; -0.07 -0.19 23.78; -7.47 -5.72 22.73; -3.03 -8.00 22.14; -7.47 -7.12 21.35; -3.03 -6.11 20.34; -7.47 -8.34 19.72; -6.00 -0.38 19.12; -7.35 -5.17 18.11; -2.95 -6.07 6.30; -1.60 -4.41 6.00; -6.01 -5.96 6.34; -7.47 -7.53 8.05; -3.06 -5.99 8.29; -4.56 -7.50 8.17; -6.02 -5.99 10.19; -7.50 -7.52 10.16; -3.06 -6.00 10.41; -1.59 -4.47 12.05; -6.01 -5.98 12.29; -4.50 -4.44 12.26; -3.05 -5.99 14.11; -1.57 -4.44 14.10; -5.98 -5.94 14.42; -7.48 -7.50 16.05; -3.03 -6.02 16.16; -4.54 -7.50 16.15; -5.90 -9.13 6.30; -4.56 -7.47 6.00; -3.06 -9.02 6.34; -1.56 -1.42 8.05; -6.02 -9.05 8.29; -4.56 -1.38 8.17; -3.04 -9.05 10.23; -1.58 -1.40 10.16; -6.01 -9.08 10.40; -4.53 -7.52 12.05; -3.05 -9.06 12.34; -7.50 -7.52 12.24; -6.00 -9.06 14.33; -4.54 -7.54 14.13; -3.03 -9.05 14.47; -1.54 -1.37 16.19; -6.02 -8.99 16.45; -4.55 -1.36 16.28; -5.90 -3.01 6.30; -4.56 -1.36 6.00; -3.06 -2.91 6.34; -4.52 -4.47 8.05; -6.02 -2.94 8.29; -1.60 -4.44 8.17; -3.07 -2.93 10.23; -4.54 -4.46 10.17; -6.00 -2.93 10.40; -4.55 -1.42 12.07; -3.04 -2.91 12.35; -1.57 -1.40 12.24; -6.01 -2.94 14.33; -4.52 -1.41 14.15; -3.03 -2.90 14.48; -4.50 -4.51 16.10; -5.98 -2.95 16.44; -7.45 -4.46 16.19"}, "run_times": ["structure search with the learned potential PET-MAD and D3 (174 atoms): 325 s on 16 vCPUs (AMD EPYC).", "r²SCAN+rVV10 relaxation of the stack in our DFT code (174 atoms): 1,498 s on 32 vCPUs (AMD EPYC).", "r²SCAN+rVV10 gating of the stack with frozen ions in our DFT code, 2 runs (174 atoms): 624 to 699 s each on 32 vCPUs (AMD EPYC).", "r²SCAN+rVV10 dielectric response of the bulk crystal in our DFT code (6 atoms): 30 s on 16 vCPUs (Intel Xeon)."]}